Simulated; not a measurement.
{"formula": "Ba2PtTiO6", "space_group": "Fm-3m", "property": "lattice thermal conductivity", "of": {"temperature_K": 600}, "method": {"name": "the phonons' Boltzmann equation with three-phonon, four-phonon and isotope scattering, and wave-like tunnelling between branches, on forces from r²SCAN", "program": "The DFT code, phono3py 4.13 and FourPhonon 1.3, with our own scripts for the force constants", "known_error": "In our test of r²SCAN near 300 K on 7 crystals with such strongly damped phonons, it was typically a factor of 1.4 from the measured value, and mostly too low."}, "notes": ["The crystal is taken as perfectly ordered, and any mixing of its elements on one kind of site, as in a solid solution, would usually lower the conductivity, and greatly if their masses differ widely.", "The conductivity is a mean over directions, for the perfect lattice as it is at 0 K, whether or not that survives to this temperature.", "The force constants were fitted to the forces in 52 randomly displaced supercells, with Born charges found by perturbation theory with r²SCAN.", "The strongest bonds set the cubic forces' share, which says little of a loosely held atom.", "The carriers' medians are weighted by the heat that each mode carries, and that of the free path needn't be the product of the other two. These medians follow whichever modes still carry the heat, so more scattering can raise them.", "Branches are counted from the lowest at each wavevector.", "The phonons' mesh has 729 wavevectors, and a listed mode's share of the heat is that of all its equivalent wavevectors together. The modes nearest Γ also stand for the longer waves that the mesh misses, so their shares, and those of the lowest frequencies, depend on the mesh.", "Tunnelling between branches is in the conductivity, and is left out of the shares of the heat and of the medians.", "Wavevectors q are in the reciprocal axes of the conventional cell.", "The values leave out spin–orbit coupling.", "The remaining notes are on the crystal's structure and ground state.", "In our tests on compounds of Rh, Ir, Pd, Pt or Au with oxygen or a halogen, the gap in r²SCAN was typically 30 to 50% narrower than HSE06's, which may itself be too wide."], "caution": "Some of these results are doubtful; see the notes after them.", "values": {"conductivity_W_per_m_K": 3.7, "isotopically_pure_conductivity_W_per_m_K": 3.8, "conductivity_in_100_nm_grains_W_per_m_K": 3.0, "frequency_below_which_heat_is_carried_in_100_nm_grains_cm-1": {"50%": 86, "90%": 287}, "percent_of_heat_by_the_lowest_three_branches_in_100_nm_grains": 67, "lattice_thermal_diffusivity_mm2_per_s": 1.2, "isochoric_heat_capacity_MJ_per_m3_K": 3.03, "heat_carriers": {"median_free_path_nm": 18, "median_speed_km_per_s": 3.2, "median_lifetime_ps": 4.6, "percent_of_heat_capacity_that_carries_half_the_heat": 0.76}, "frequency_below_which_heat_is_carried_cm-1": {"50%": 74, "90%": 243}, "percent_of_heat_by_frequency_cm-1": {"0 to 50": 32, "50 to 100": 40, "100 to 150": 7, "150 to 200": 6, "200 to 250": 5, "250 to 300": 3, "300 to 350": 3, "over 350": 4}, "percent_of_heat_by_branch": {"1": 20, "2": 26, "3": 28, "4": 2, "5": 1, "6": 2, "7 to 30": 21}, "modes_that_carry_the_most_heat": [{"branch": 3, "at": "q = (1/9, 1/9, 1/9)", "equivalent_wavevectors": 8, "frequency_cm-1": 49, "speed_km_per_s": 6.0, "lifetime_ps": 16, "percent_of_heat": 11.8}, {"branch": 3, "at": "q = (1/3, 1/9, 1/9)", "equivalent_wavevectors": 24, "frequency_cm-1": 90, "speed_km_per_s": 5.2, "lifetime_ps": 4.7, "percent_of_heat": 5.3}, {"branch": 3, "at": "q = (2/9, 2/9, 0)", "equivalent_wavevectors": 12, "frequency_cm-1": 79, "speed_km_per_s": 5.6, "lifetime_ps": 5.8, "percent_of_heat": 4.2}, {"branch": 1, "at": "q = (2/9, 0, 0)", "equivalent_wavevectors": 6, "frequency_cm-1": 33, "speed_km_per_s": 3.5, "lifetime_ps": 24, "percent_of_heat": 4.1}, {"branch": 2, "at": "q = (2/9, 0, 0)", "equivalent_wavevectors": 6, "frequency_cm-1": 33, "speed_km_per_s": 3.5, "lifetime_ps": 24, "percent_of_heat": 4.1}, {"branch": 2, "at": "q = (1/9, 1/9, 1/9)", "equivalent_wavevectors": 8, "frequency_cm-1": 28, "speed_km_per_s": 3.3, "lifetime_ps": 16, "percent_of_heat": 3.7}, {"branch": 1, "at": "q = (1/9, 1/9, 1/9)", "equivalent_wavevectors": 8, "frequency_cm-1": 28, "speed_km_per_s": 3.3, "lifetime_ps": 16, "percent_of_heat": 3.7}, {"branch": 2, "at": "q = (1/3, 1/9, 1/9)", "equivalent_wavevectors": 24, "frequency_cm-1": 53, "speed_km_per_s": 3.2, "lifetime_ps": 8.0, "percent_of_heat": 3.6}], "heat_capacity_weighted_anharmonic_linewidth_percent_of_frequency": 5.0, "cubic_forces_at_classical_thermal_displacements_percent_of_harmonic": 22, "four_phonon_percent_of_heat_carrying_phonons_scattering": 9, "tunnelling_percent_of_conductivity": 16}, "structure": {"cell": {"a": 8.018}, "sites": [["Ba", "8c", 0.25, 0.25, 0.25], ["Pt", "4a", 0, 0, 0], ["Ti", "4b", 0.5, 0.5, 0.5], ["O", "24e", 0.2536, 0, 0]], "relaxed_in": "r²SCAN", "starting_structure": "a calculated one from the Alexandria database"}, "ground_state": {"method": "r²SCAN", "program": "dft", "energy_above_hull_meV_per_atom": 19, "magnetic_order": "none"}, "notes_on_the_results": {"notes": ["The conductivity would be 9% higher without four-phonon scattering, and 1% lower in the relaxation-time approximation.", "Our own correction for the longest sound waves, which phono3py's mesh samples poorly, gives 13% of the conductivity.", "The grains' walls are taken to scatter every phonon. The conductivity in grains includes 0.59 W/(m K) of tunnelling, which was calculated again with the walls' scattering added to the modes' widths.", "Tunnelling isn't calculated again for the mean values without four-phonon scattering and with one isotope of each element, but is held at 0.59 W/(m K).", "By the fitted force constants, the lowest optical mode at Γ is 132 cm⁻¹, with 100% of its kinetic energy on Ba; and the lowest mode of the waves that double the cell, at L, is 97 cm⁻¹, moving the atoms mostly across the wavevector, with 87% of its kinetic energy on Ba. A mode can be low because its atoms are heavy, so these shares needn't show which atom is held most loosely.", "At 600 K its phonons are strongly damped. Heat then also shifts their frequencies, which is left out, and can change the value by a third or more.", "A separate calculation of its harmonic spectrum, by frozen waves, found no imaginary mode at its own wavevectors."]}, "run_times": {"this_property": ["Drawing of randomly displaced supercells: 1 s on 4 vCPUs (AMD EPYC).", "r²SCAN single point, 24 runs: from 8 s (50 atoms, 9 k-points) to 13 s (30 atoms, 36 k-points) on 16 vCPUs (AMD EPYC), summing to 4.2 min.", "r²SCAN single point, 32 runs: from 12 s (30 atoms, 12 k-points) to 25 s (50 atoms, 2×2×2 k-mesh) on 4 vCPUs (AMD EPYC), summing to 10 min.", "r²SCAN DFPT permittivity and Born charges with their ground state (10 atoms, 6×6×6 k-mesh, further k-points of its own for the field's response): 16 s on 16 vCPUs (AMD EPYC).", "phono3py and FourPhonon, phonon Boltzmann transport with three-phonon scattering and randomly sampled four-phonon processes, after a fit of force constants to given forces (10 atoms, 729 three-phonon q-points): 38 s on 16 vCPUs (Intel Xeon).", "Together these used 2.0 vCPU-hours."]}}